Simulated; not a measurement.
{"formula": "Sr4Ir", "space_group": "Cmce", "property": "magnetic ground state among collinear orders", "method": {"name": "r²SCAN+rVV10", "program": "dft", "known_error": "On metals with no moment on V to Ni or in an f shell in our tests, it told rightly whether a magnet has a net moment or is an antiferromagnet in 4 of 7, gave moments to 7 of 18 that have no magnetic order, and made weak magnets' moments several times too large. Its competing phases and elements may have used one too. Put on one zero, their energies agreed within 0.13 meV per atom in nine of ten, but about one magnetic run in fifty ended in another state."}, "notes": ["The values with spin–orbit coupling rest on a further run, with no atom moved and the spins started along c. All the others leave it out.", "The polarisation is averaged over about 0.1 eV."], "caution": "Some of these results are doubtful; see the notes after them.", "values": {"magnetic_order": "ferromagnetic", "kind_of_order_is_decided_in_this_method": false, "net_moment_μB_per_formula_unit": 0.17, "magnetisation_T": 0.009, "spin_polarisation_at_fermi_level_percent": 5, "with_spin_orbit": {"net_spin_moment_μB_per_formula_unit": 0.26}, "without_it_on_the_same_k_points": {"net_spin_moment_μB_per_formula_unit": 0.26}, "list_of_orders": [{"order": "parallel spins", "energy_meV_per_magnetic_atom": 0}, {"order": "no moments", "energy_meV_per_magnetic_atom": 6.9}]}, "structure": {"cell": {"a": 8.424, "b": 14.85, "c": 7.039}, "sites": [["Sr", "8e", 0.25, 0.0759, 0.25], ["Sr", "8f", 0, 0.1619, 0.7788], ["Ir", "4a", 0, 0, 0]], "relaxed_in": "r²SCAN+rVV10", "starting_structure": "a calculated one from the Alexandria database"}, "ground_state": {"method": "r²SCAN+rVV10", "program": "dft", "energy_above_hull_meV_per_atom": 32}, "notes_on_the_results": {"notes": ["By their coarse meshes of k-points, the list's energies can be several meV off.", "Another structure of this formula, one built by analogy with a form of Eu₄Ir, in space group I4_1/amd, lies 21 meV per atom below the crystal.", "The magnetic order is undecided, since no order with opposed spins was tried. The values are for parallel spins. The moment lies between the atoms. DFT often gives a metal weak moments that the real one lacks, so this one's may not be real.", "This is the lowest state found from two collinear starts. The list's distances and energies, per Ir, are from rougher runs with fewer k-points, on the structure relaxed from parallel spins. With the two compared states relaxed and with the full k-points, the best other state lies 1.3 meV per Ir higher. Most of the moment lies outside the spheres of the atoms that count as magnetic, so these energies aren't couplings between those atoms' spins.", "Its states at the Fermi level have no value with spin–orbit coupling, since the ground state and the further runs with it and without it don't all have the same net moment, which may or may not be the coupling's doing.", "A first run with spin–orbit coupling lost most or all of the spin moments, or their order. So the values with the coupling are from a repeat by direct minimisation, which ended with a free energy 0.7 meV per atom lower. On the same coarse k-mesh, a run without the coupling has 149% of the ground state's net moment, so these runs can't show what the coupling does to the ground state's own moments. The first runs, with the coupling and without it, were on the DFT code, and the repeats on 0.2.0."]}}